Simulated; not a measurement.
{"step": "SiH2CH2CHCH2* → CH2CHCH2* + SiH2*", "face": "CoSi₂(110)", "about": "Part of a network of reactions for the thermal atomic layer deposition of CoSi2 on itself. The slab was cut from the crystal at rev-vdW-DF2's lattice (a = 5.349 Å), and is 7.6 Å thick, with its lowest 60% of atoms held and Co and Si outermost. In rev-vdW-DF2 its surface energy is 16% above that of the lowest face that was tried, (111), at chemical potentials midway between those of the film's equilibria with its two neighbouring solids. In rev-vdW-DF2's tests of this slab with Cl, CO and an adatom, a finer k-mesh than the energies' moved an energy of adsorption by up to 0.03 eV (1.8%), a wider cell (where the site was the same) by 0.02 eV (1.3%), and more held layers by 0.03 eV (1.8%), where the percentages are of those energies' mean size.", "method": "Plane-wave PAW DFT in our DFT code. rev-vdW-DF2 made the structures and vibrations, from starts that learned potentials proposed, and r²SCAN+rVV10, optB88-vdW and RPBE are single points on those structures. optB88-vdW is close kin to rev-vdW-DF2, so their agreement shows little, and RPBE has no dispersion, so it binds large fragments too weakly. A star marks what is adsorbed. Each fragment is alone in its cell on a clean face, where a film that grows is crowded and rough. Energies are electronic, with no zero-point energy unless they say so. The slab is Co30Si60, with its lowest 54 atoms held, in a cell of 1.21 nm² by 25 Å, with a dipole correction. Its k-mesh is 2×2 shifted for structures and 3×3 shifted for energies, which are extrapolated from a Gaussian smearing of 0.2 eV. Each energy had a search for lower electronic states. rev-vdW-DF2's also tested for a magnet, and the other methods have spin only where it found one. Wavenumbers are with the slab held still, so by the reduced mass the stretch of a bond to one of its atoms is too low, by up to about half where that atom is much the lighter. Reactants and products are each at their lowest found, and apart, from runs that aren't among those timed here. Atoms count as bonded within 1.22 times the sum of their covalent radii plus 0.1 Å, and hollows of different stacking aren't told apart.", "search": "The learned potential PET-MAD began 18 scans and 40 guesses with the bonds half made, and refined the lowest, which it also tried at 24 other places. Another learned potential climbed from 32 copies of the lowest tops. DFT tried 2 of the lowest paths, and a lower one may exist. Moves between sites and conformers are taken to be faster than the step. One calculator jumped between all these structures, which is the likely cause of any warning on its trajectory's energy.", "known_errors": ["Against 15 barriers of small molecules on Ru, Rh, Ir and NiAl, derived from measurements (three are those of functionals that match molecular beams, one of them RPBE), the mean absolute error was 0.41 eV (46% of the mean size) in rev-vdW-DF2, 0.50 (55%) in r²SCAN+rVV10, 0.35 (39%) in optB88-vdW and 0.16 (18%) in RPBE. On average rev-vdW-DF2 put the 7 from the gas 0.56 eV (77%) too low, the 5 splittings on the surface 0.29 eV (31%) too low and the 3 recombinations 0.28 eV (22%) too high. In rev-vdW-DF2, 29 differences between them of over 0.2 eV (0.87 on average) were 58% off, and 86% had the right sign. So rev-vdW-DF2 missed our pass mark (0.2 eV and 25%, with differences under 50% off and 85% right in sign). RPBE met it. Trends between faces are barely tested. No measured case had a halogen, a precursor or a large ligand, or was on Mo or a silicide.", "A random 162 steps were searched again on PET-MAD alone, about three times as hard and from another seed. In rev-vdW-DF2 its top was over 0.1 eV lower (about 14% of a typical barrier) in 24, and that much higher in 11. Only 10 of the lower ones were converged saddles that lead to the products, and those were at most 0.5 eV lower.", "As a test of the program alone, VASP made r²SCAN+rVV10 single points on the same structures for 1099 steps of smaller fragments without spin. Its barriers differed from our DFT code's by a mean 0.004 eV (0.6% of their mean size), and by at most 0.03."], "outcome": "The top is a saddle that was converged on DFT's forces, with a negative curvature along its mode. DFT relaxations from its two sides gave the structures before and after it. Those could stop at 0.05 eV/Å, so either may be a shelf and no true minimum.", "top_above_the_reactants_eV": {"rev-vdW-DF2": 1.13, "r²SCAN+rVV10": 1.15, "optB88-vdW": 1.17, "RPBE": 1.0, "range": "0.17 eV, 15% of their mean size (0.04 eV without RPBE)"}, "reaction_energy_eV": {"rev-vdW-DF2": 0.41, "r²SCAN+rVV10": 0.25, "optB88-vdW": 0.59, "RPBE": 0.31, "range": "0.34 eV, 87% of their mean size (0.34 eV without RPBE)", "signs": "agree"}, "rates": {"about": "By transition-state theory, at kT/h over the highest in free energy of the top and the two sides, with no tunnelling, diffusion or count of equivalent paths. Where two fragments meet, a constant is per site, and is to be multiplied by both coverages. The adsorbate's atoms vibrate harmonically on a rigid slab, with imaginary modes and those under 50 cm⁻¹ raised to that, which understates the entropy of what is loosely bound.", "°C": [200, 300, 400], "forward": {"rev-vdW-DF2_zero_point_change_to_the_top_eV": -0.07, "rev-vdW-DF2_prefactor_over_the_top_at_300_°C_per_s": "1.4e+14", "log10_rate_constant_per_s": {"rev-vdW-DF2": [2.8, 4.9, 6.3], "r²SCAN+rVV10": [2.5, 4.6, 6.2], "optB88-vdW": [2.3, 4.5, 6.0], "RPBE": [4.1, 5.9, 7.3], "range": [1.8, 1.4, 1.3], "range_without_RPBE": [0.5, 0.4, 0.3]}}, "backward": {"rev-vdW-DF2_zero_point_change_to_the_top_eV": 0.0, "rev-vdW-DF2_prefactor_over_the_top_at_300_°C_per_s": "2.4e+13", "log10_rate_constant_per_s": {"rev-vdW-DF2": [5.7, 7.1, 8.1], "r²SCAN+rVV10": [3.7, 5.4, 6.6], "optB88-vdW": [7.1, 8.3, 9.1], "RPBE": [5.9, 7.3, 8.2], "range": [3.4, 2.9, 2.5], "range_without_RPBE": [3.4, 2.9, 2.5]}}}, "in_rev-vdW-DF2": {"apart": {"SiH2CH2CHCH2*": "C to 1 Si (×2); Si to 1 Co and 1 Si; H to 1 Co", "CH2CHCH2*": "C to 1 Co and 1 Si; C to 1 Co; C to 1 Si", "SiH2*": "Si to 1 Co and 2 Si; H to 1 Co"}, "along_the_path": {"before": {"eV_against_the_top_on_the_structures_mesh": -0.13, "parting_C6–Si9_Å": 2.02, "bonded": "C to 1 Co and 1 Si; H to 1 Co; Si to 1 Co"}, "top": {"eV_against_the_top_on_the_structures_mesh": 0.0, "parting_C6–Si9_Å": 2.6, "bonded": "C to 1 Co and 1 Si; H to 1 Co; Si to 1 Co and 1 Si"}, "after": {"eV_against_the_top_on_the_structures_mesh": -0.02, "parting_C6–Si9_Å": 3.05, "bonded": "C to 1 Co and 1 Si; H to 1 Co; Si to 1 Co and 1 Si"}}, "at_the_top": {"bonds_to_the_slab_Å": {"C1–Si(s)": [2.01], "C1–Co(s)": [2.33], "H3–Co(s)": [1.81], "Si9–Co(s)": [2.21], "Si9–Si(s)": [2.6]}, "own_bonds_Å": {"C1–H3": 1.15, "C1–C4": 1.47, "C4–C6": 1.36, "Si9–H10": 1.5, "Si9–H11": 1.5}, "bader_charge_e": -0.26, "bader_charges_e": {"C1": -0.56, "C4": -0.01, "C6": -0.14, "Si9": 1.55}, "work_function_eV": {"clean": 5.09, "with_it": 4.53}, "d_band_centre_of_the_bonded_atoms_when_clean_eV": -1.17, "largest_move_of_a_slab_atom_Å": 0.15, "wavenumbers_cm-1": "85i 68 108 130 148 203 255 317 403 453 457 569 614 693 718 874 918 936 982 1019 1111 1224 1276 1359 1390 1561 2085 2112 2420 2969 3033 3037 3131", "structure_Å": "C1 0.00 0.00 1.73; H2 -1.10 0.01 1.82; H3 0.33 1.10 1.77; C4 0.65 -0.70 2.84; H5 0.12 -1.59 3.21; C6 1.86 -0.40 3.37; H7 2.23 -0.92 4.25; H8 2.40 0.50 3.05; Si9 3.19 -2.13 1.96; H10 4.35 -1.33 2.47; H11 2.88 -3.15 3.01; Co(s) 0.90 1.36 0.07; Si(s) 0.38 -0.92 -0.01; Co(s) 2.24 -2.19 -0.04; Si(s) 4.16 -3.62 0.06"}}, "run_times": ["a search for a fragment's poses with the learned potential PET-MAD (101 atoms): 770 s on 16 vCPUs (Intel Xeon).", "a search for a step's saddles with the learned potential PET-MAD (101 atoms): 1,776 s on 16 vCPUs (AMD EPYC).", "rev-vdW-DF2 search for a saddle and its ends in our DFT code, with the learned potential PET-MAD choosing the steps (101 atoms): 1,565 s on 16 vCPUs (Intel Xeon).", "rev-vdW-DF2 relaxation of a slab in our DFT code (90 atoms): 25 s on 16 vCPUs (AMD EPYC).", "rev-vdW-DF2 single point on a slab in our DFT code, with a search for lower electronic states, 3 runs (90 to 101 atoms): 59 to 470 s each on 16 vCPUs (AMD EPYC, Intel Xeon).", "r²SCAN+rVV10 single point on a slab in our DFT code, with a search for lower electronic states, 2 runs (90 to 101 atoms): 132 to 1,259 s each on 16 vCPUs (AMD EPYC, Intel Xeon).", "optB88-vdW single point on a slab in our DFT code, with a search for lower electronic states, 2 runs (90 to 101 atoms): 66 to 154 s each on 16 vCPUs (AMD EPYC, Intel Xeon).", "RPBE single point on a slab in our DFT code, with a search for lower electronic states, 2 runs (90 to 101 atoms): 38 to 118 s each on 16 vCPUs (AMD EPYC, Intel Xeon).", "searches for saddles and their ends with a learned potential, and not DFT (101 atoms): 18 s on one shared H100.", "rev-vdW-DF2 force constants of an adsorbate by finite differences in our DFT code, 2 runs (101 atoms): 561 to 754 s each on 16 vCPUs (AMD EPYC, Intel Xeon)."]}